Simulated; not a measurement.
{"material": "amorphous Si₀.₇In₀.₃O₁.₈₅ on monolayer MoS₂", "family": "amorphous insulators on monolayer channels", "design": {"channel": "MoS2", "host": "Si", "guest": "In", "share": 0.3, "nitrogen": 0}, "what": "band alignment of amorphous Si₀.₇In₀.₃O₁.₈₅ and monolayer MoS₂, as the mean of 16 stacks", "method": "A stack is periodic, with one perfect trigonal prismatic sheet of 12 formula units between the two faces of a film of the insulator. The film was melted and quenched alone by the learned potential PET-MAD, with every mass set to 25 u, and four hydrogens on each face, which extra anions balance (two H₂O in an oxide). Restraints kept it within 21 Å, the anions apart, and each hydrogen on an anion near its face. That potential, with D3's dispersion, laid the sheet on the film and set the stack's height. Then r²SCAN+rVV10 relaxed its atoms for up to about eight steps at Γ, and r²SCAN at one other k-point lined up the sheet and the film's middle by the potentials at their atoms. The insulator's edges are medians over 6 cells of the glass alone, which PET-MAD quenched and r²SCAN relaxed. They are from PBE0 with 1/ε∞ of exact exchange, in one snapshot of PET-MAD's zero-point and 300 K vibrations. The sheet is cut from the 2H crystal, as r²SCAN+rVV10 relaxes that. Its edges are the free sheet's in HSE06, each moved as spin–orbit coupling moves r²SCAN's. The code is our DFT code, but for the crystal, the spin–orbit shifts and the glass's ε∞, which are VASP's. The optical permittivity is from r²SCAN in VASP.", "check_against_measurements": {"summary": "This method failed its check, against 20 barriers for holes by photoemission on MoS₂ and WS₂ of one or more layers. A change of insulator was 1.31 eV off (root mean square), where 0.5 was allowed and predicting no change gives 1.28. The values were 1.0 eV off, and the worst, one each of TiO₂ and ZnO, 2.5 eV. Three changes of channel on silica were 0.95 eV off, against 0.57. Six conduction edges by internal photoemission were from 0.4 eV too low to 1.4 eV too high. These figures are from before hydrogen was tethered to the anions in the melt. The channel's gap, which the barrier for electrons subtracts, is unchecked, as are the density, the permittivity and the bonds.", "properties": {}}, "caveats": ["The barriers rest on the dipoles of the film's faces, which the potential and the assumed amount of hydrogen set, and the standard errors leave that out. The potential feels no long-range field, and nothing keeps a film unpolarised. So a stack's barriers are for the film's middle, between faces whose own can differ by 2 eV. An insulator that is grown on a sheet may meet it quite differently, and its screening of the sheet's gap isn't included.", "A stack has a gap if r²SCAN gives it over 0.3 eV at its one k-point. The others are averaged in, and the mean is unsound if they are the majority.", "By our own rule, a cell is partly crystallised if its cations' strongest Bragg peak is over half a perfect crystal's. Glassy ones have 0.15 to 0.4 of it, and some lie between.", "The hybrid's gaps of these glasses can miss those of real films by about 2 eV either way. Silica's is 9.9 eV against a measured 8.9 (Afanas'ev and Stesmans, 2000).", "The quick quench leaves defects in some films, such as molecules of water, or silicon with under four anions."], "against_photoemission": "This very pair wasn't compared. In the check's SiO₂ on monolayer MoS₂, the insulator's conduction edge over the channel's valence edge is 1.41 eV above one group's measured value. In the check's SiO₂ on multilayer MoS₂, the insulator's conduction edge over the channel's valence edge is 0.97 eV above one group's measured value. This design may miss by another amount.", "percent_of_stacks_with_a_gap": 100.0, "channel_gap_ev": 2.088, "values": {"electron_barrier_ev": 0.932, "hole_barrier_ev": 3.357, "insulator_gap_ev": 6.377, "density_g_cm3": 3.319, "optical_permittivity": 2.547}, "standard_errors_of_sampling": {"electron_barrier_ev": 0.197, "hole_barrier_ev": 0.165, "insulator_gap_ev": 0.189, "density_g_cm3": 0.061, "optical_permittivity": 0.027}, "standard_deviation_between_stacks_ev": 0.572, "with_the_glass_edges_from": {"r2scan": {"electron_barrier_ev": -0.136, "hole_barrier_ev": 1.288}, "hse06": {"electron_barrier_ev": 0.158, "hole_barrier_ev": 2.127}, "dielectric_dependent_pbe0_at_rest": {"electron_barrier_ev": 0.977, "hole_barrier_ev": 3.544}}, "partly_crystallised_but_counted_with_the_rest": {"stacks": "0 of 16", "cells_of_the_glass": "0 of 6"}, "estimate_for_four_sheets": {"how": "No such stack was calculated. Four free sheets' edges are placed by the potentials at their outermost sheet's atoms, in the monolayer's line-up. They are from a 6×6 k-mesh, which can widen the gap by about 0.1 eV.", "electron_barrier_ev": 0.94, "hole_barrier_ev": 3.897, "channel_gap_ev": 1.541}, "definitions": "The barrier for holes is the channel's valence edge less the insulator's, and that for electrons is the insulator's conduction edge less the channel's. By our own rule, the glass's valence edge passes over one filled level for every 20 anions, which in oxides usually puts it 0.2 to 0.7 eV under the highest, and with nitrogen can put it further. Its conduction edge passes over up to as many empty levels that are spread over fewer than ten atoms.", "run_times": ["r²SCAN and HSE06 on the channel in our DFT code, 2 runs (3 to 12 atoms): 8 to 30 s each on 16 vCPUs (AMD EPYC, Intel Xeon).", "melt, quench and vibrations of the glass with PET-MAD, 6 runs (114 atoms): 982 to 2,433 s each on 4 vCPUs (AMD EPYC, Intel Xeon).", "r²SCAN relaxation of the glass in our DFT code, 6 runs (114 atoms): 169 to 871 s each on 16 vCPUs (AMD EPYC).", "levels of the glass in our DFT code, once with HSE06 and twice with dielectric-dependent PBE0, 6 runs (114 atoms): 224 to 429 s each on 16 vCPUs (AMD EPYC, Intel Xeon).", "melt and quench of the film with PET-MAD, 16 runs (143 atoms): 878 to 2,647 s each on 4 vCPUs (AMD EPYC, Intel Xeon).", "relaxation of the sheet on the film with PET-MAD and D3, 16 runs (179 atoms): 324 to 629 s each on 4 vCPUs (AMD EPYC).", "r²SCAN+rVV10 relaxation of the stack in our DFT code, 16 runs (179 atoms): 56 to 141 s each on 16 vCPUs (AMD EPYC, Intel Xeon)."]}